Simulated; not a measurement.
{"formula": "LaZn2Ga", "space_group": "P6_3/mmc", "property": "relaxed structure and formation energy", "method": {"name": "r²SCAN", "program": "dft", "known_error": "On alloys and other crystals with few anions or none in our tests, it missed measured formation enthalpies by 0.05 eV per atom and volumes by 1.5% on average."}, "notes": ["A learned potential took the relaxation's first steps, and DFT finished it. No distortion of lower symmetry was looked for, except any that an order of spins or orbitals brings, so the crystal may be unstable against one.", "The hull is built from a list of measured and predicted phases of these elements, in the same method. Most of those were relaxed by a learned potential and then loosely by DFT, which in a few left the potential's cell as it was.", "The states at the Fermi level are averaged over about 0.1 eV.", "The formation energy is relative to double hcp La, hcp Zn and α-Ga.", "Our list of phases has no other structure of this formula, so none was compared."], "structure": {"cell": {"a": 4.385, "c": 10.018}, "sites": [["La", "2c", "1/3", "2/3", 0.25], ["Zn", "4f", "1/3", "2/3", 0.5757], ["Ga", "2a", 0, 0, 0]], "relaxed_in": "r²SCAN", "before_relaxation": {"source": "a calculated one from the Alexandria database", "space_group": "P6_3/mmc", "cell": {"a": 4.48, "c": 9.727}, "sites": [["La", "2c", "1/3", "2/3", 0.25], ["Zn", "4f", "1/3", "2/3", 0.5832], ["Ga", "2a", 0, 0, 0]]}}, "values": {"formation_energy_eV_per_atom": -0.455, "energy_above_hull_meV_per_atom": 89, "cohesive_energy_eV_per_atom": 2.88, "band_gap_eV": 0.0, "states_at_fermi_level_per_eV_per_atom": 0.21, "unenhanced_sommerfeld_coefficient_mJ_per_K2_per_mol_of_atoms": 0.5, "density_g_per_cm3": 6.76, "volume_Å3_per_atom": 20.85, "magnetic_order": "none", "dimensions_of_bonding": 3, "is_polar": false, "nearest_neighbours_Å": {"Zn–Ga": 2.64, "La–Zn": 3.08}, "neighbours": {"La": "8 Zn (6 at 3.08 and 2 at 3.26 Å) and 6 Ga at 3.56 Å", "Zn": "3 Ga at 2.64 Å, 3 Zn at 2.95 Å and 4 La (3 at 3.08 and 1 at 3.26 Å)", "Ga": "6 Zn at 2.64 Å and 6 La at 3.56 Å [distorted icosahedron]"}, "lowest_mixture_of_other_formulas": [{"formula": "LaZn3Ga", "space_group": "I4mm", "share_of_atoms": 0.625, "formation_energy_eV_per_atom": -0.495, "structure_is_from": "Alexandria"}, {"formula": "LaZnGa", "space_group": "P6_3mc", "share_of_atoms": 0.375, "formation_energy_eV_per_atom": -0.627, "structure_is_by_analogy": true}], "energy_above_that_mixture_meV_per_atom": 89}, "notes_on_the_results": {"notes": ["No lower state came from starting with parallel spins.", "Its electrons could fill whole bands, but these overlap the next by at least 1.81 eV."]}, "run_times": {"relaxation_and_ground_state": ["The learned potential PET-MAD, first guess at the structure, which DFT may not use (8 atoms): 14 s on 4 vCPUs (AMD EPYC).", "r²SCAN single point, 5 runs (8 atoms): from 6 s (256 k-points, light settings) to 27 s (256 k-points, spin-polarised, light settings) on 4 vCPUs, summing to 84 s.", "r²SCAN relaxation (8 atoms, 324 k-points, 6 steps): 43 s on 4 vCPUs (AMD EPYC).", "r²SCAN single point with band energies (8 atoms, 324 k-points, bands at 128 k-points): 19 s on 4 vCPUs (AMD EPYC).", "Together these used 11 vCPU-minutes."]}}